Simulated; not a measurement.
{"formula": "CsVO3", "space_group": "Pbcm", "property": "relaxed structure and ground state", "method": {"name": "r²SCAN", "program": "ABINIT 10.8.3", "in_general": "The crystal is relaxed with density functional theory in ABINIT, a plane-wave PAW code, using r²SCAN, a meta-GGA functional, with spin. DFT starts from a learned potential's guess (PET-MAD or PET-OMat) where that lies near the starting structure, and from the starting structure too where the guess goes far. A few collinear magnetic orders are tried wherever a moment survives, and the relaxation keeps the starting symmetry unless such an order lowers it. All this is at 0 K, for perfectly ordered crystals, without zero-point energy, spin–orbit coupling, a Hubbard U or long-range dispersion forces. ABINIT's PAW files are the JTH set, which was made with PBE.", "caveats": ["With this program's PAW files, the formation energies of some oxides, nitrides and fluorides lay 0.04 to 0.07 eV per atom from another program's in tests."]}, "structure": {"cell": {"a": 5.48, "b": 12.338, "c": 5.795}, "sites": [["Cs", "4d", 0.0861, 0.0978, 0.25], ["V", "4d", 0.4494, 0.8279, 0.25], ["O", "4c", 0.4593, 0.25, 0], ["O", "4d", 0.1512, 0.8472, 0.25], ["O", "4d", 0.4095, 0.4453, 0.25]], "relaxed_in": "r²SCAN", "starting_structure": "a measured one from the Crystallography Open Database", "before_relaxation": {"space_group": "Pbcm", "cell": {"a": 5.393, "b": 12.249, "c": 5.786}, "sites": [["Cs", "4d", 0.0817, 0.099, 0.25], ["V", "4d", 0.4511, 0.8277, 0.25], ["O", "4c", 0.4545, 0.25, 0], ["O", "4d", 0.1512, 0.8459, 0.25], ["O", "4d", 0.4099, 0.4467, 0.25]]}}, "values": {"volume_Å3_per_atom": 19.59, "density_g_per_cm3": 3.93, "formation_energy_eV_per_atom": -2.517, "band_gap_eV": 3.41, "least_direct_gap_eV": 3.43, "magnetic_order": "none"}, "measured": ["Measured at an unlisted temperature: a = 5.393 Å, b = 12.249 Å and c = 5.786 Å (Hawthorne and Calvo, Journal of Solid State Chemistry 22, 157, 1977; COD 1527493). The relaxed volume is 2.5% larger. In the measured cell, the relaxed fractional coordinates put every atom within 0.03 Å of its measured place."], "notes_on_the_results": {"notes": ["Relaxed CsVO₃: space group Pbcm, 20 atoms in the primitive cell, 19.59 Å³ per atom, 3.93 g/cm³", "Neighbours: Cs has 10 O at 3.11 to 3.44 Å. V has 4 O (1 at 1.64, 1 at 1.65 and 2 at 1.81 Å) [VO₄ tetrahedron, uneven bonds]. O1 has 2 V at 1.81 Å (148° apart) and 2 Cs at 3.13 Å. O2 has 1 V at 1.65 Å and 4 Cs (1 at 3.11, 2 at 3.25 and 1 at 3.34 Å). O3 has 1 V at 1.64 Å and 4 Cs (1 at 3.30, 1 at 3.34 and 2 at 3.44 Å). The shortest V–V distance is 3.48 Å, Cs–V 3.81 Å and Cs–Cs 3.89 Å.", "Formation energy: −2.517 eV per atom, from bcc Cs (space group Im-3m), bcc V (space group Im-3m) and O₂ molecules.", "Magnetism: no moments survive from a start with parallel spins.", "Band gap (r²SCAN): 3.41 eV, indirect, from a point near k = (0.5, 0, 0.36) to the zone-boundary point k = (0.5, 0, 0). The least direct gap is 3.43 eV, at the zone-boundary point k = (0.5, 0, 0). Here k is in the reciprocal axes of the conventional cell."]}, "run_times": {"this_calculation": ["ABINIT, r²SCAN single point, 2 runs (20 atoms): 9.5 min (60 k-points) and 11 min (18 k-points, spin-polarised, light settings) on 16 vCPUs (AMD EPYC).", "The learned potential PET-OMat, finite-difference Hessian to precondition DFT's relaxation (20 atoms): 12 s on 4 vCPUs (AMD EPYC).", "ABINIT, r²SCAN relaxation (20 atoms, 18 k-points, 5 steps): 29 min on 16 vCPUs (AMD EPYC).", "ABINIT, r²SCAN single point with band energies (20 atoms, 24 k-points, bands at 69 k-points): 13 min on 16 vCPUs (AMD EPYC).", "Together these used 17 vCPU-hours."]}}